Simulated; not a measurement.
{"formula": "Li2UMo2O10", "space_group": "P-1", "property": "spin–orbit splittings at the band edges", "method": {"name": "r²SCAN with spin–orbit coupling", "program": "dft", "known_error": "In our tests on 11 semiconductors with no atom heavier than tellurium, r²SCAN's split-off energies were typically 5% under the measured ones (in Carrier and Wei, arXiv:cond-mat/0403409), while its gaps are usually too narrow, and its spin splittings have had only one test against measurement (Sakano et al., arXiv:1205.3005)."}, "notes": ["The bands, and so the gap, were made self-consistent with spin–orbit coupling, with no atom moved.", "The crystal has an inversion, which with time reversal keeps every level twofold, so no band's spins are split.", "Coordinates of k are in the reciprocal axes of the conventional cell.", "The remaining notes are on the crystal's structure and ground state.", "Where empty 5f levels set the gap, that in r²SCAN can be far narrower than a hybrid functional's, and we haven't tested it against measurement.", "With spin–orbit coupling a gap in r²SCAN is usually too narrow, so it needn't be nearer the real one than the gap without."], "structure": {"cell": {"a": 5.391, "b": 5.814, "c": 8.241, "alpha": 108.1, "beta": 100.44, "gamma": 104.6}, "sites": [["Li", "2i", 0.4768, 0.2148, 0.4263], ["U", "1a", 0, 0, 0], ["Mo", "2i", 0.0813, 0.3459, 0.6949], ["O", "2i", 0.0235, 0.6256, 0.8243], ["O", "2i", 0.2085, 0.2072, 0.8439], ["O", "2i", 0.2215, 0.8724, 0.4555], ["O", "2i", 0.3043, 0.4316, 0.5777], ["O", "2i", 0.31, 0.061, 0.1593]], "relaxed_in": "r²SCAN", "starting_structure": "a measured one from the Crystallography Open Database"}, "values": {"r²SCAN_gap_without_the_coupling_eV": 2.81, "r²SCAN_gap_with_the_coupling_eV": 2.51, "valence_top_at": "near k = (0.4, −0.56, 0.5)", "conduction_bottom_at": "zone-boundary point k = (0.5, 0, −0.5)", "valence_spin_splitting_meV": 0, "valence_spin_splitting_coefficient_α_eV_Å": 0, "conduction_spin_splitting_meV": 0, "conduction_spin_splitting_coefficient_α_eV_Å": 0}, "ground_state": {"method": "r²SCAN", "program": "dft", "energy_above_hull_meV_per_atom": 0, "magnetic_order": "none"}, "notes_on_the_results": {"notes": ["Without the coupling, the conduction edge at the zone-boundary point k = (0.5, 0, −0.5) has three levels within 283 meV. With it, the second pair of levels there lies 183 meV higher than the first, and the third 796 meV higher. The closest fit to one threefold level has a split-off energy of 675 meV, with the reverse of the coupling's sign in p orbitals. That doesn't count as a value, since they may be unrelated f levels of U.", "Without the coupling, the valence edge isn't a threefold level that lies clear of the other bands, so it gets no split-off energy."]}, "run_times": {"this_property": ["r²SCAN+SOC single point with band energies (15 atoms, 60 k-points, with a search for the band edges over many further k-points): 4.2 min on 16 vCPUs (AMD EPYC)."]}}